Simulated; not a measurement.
{"formula": "Ba2EuCu3O7", "space_group": "Pmmm", "property": "altermagnetism and spin splitting", "method": {"name": "r²SCAN", "program": "dft", "known_error": "Its classing of a given order agreed with a second analysis for all 137 antiferromagnets in our tests, so it is as sure as the calculated order and structure."}, "notes": ["The remaining notes are on the crystal's structure and ground state.", "r²SCAN puts Eu's filled 4f levels too high, which narrows the gap of a compound of divalent Eu or closes it, and its volume can be 5% too small. It also binds trivalent Eu too weakly, by about 0.6 eV for each Eu atom beyond its usual error, in our test against measurement. r²SCAN binds monovalent Cu in oxides too weakly against divalent Cu and the metal, by about 0.1 eV for each Cu atom in our test against measurement. So it makes Cu₂O unstable against CuO and Cu, though the real one is stable.", "Without a U, r²SCAN can turn an insulating oxide or halide with moments into a metal.", "r²SCAN can give a metal moments that are too large, or that the real one lacks, and can choose the wrong order."], "caution": "The crystal's structure or ground state is in some doubt; see the notes after the results.", "structure": {"cell": {"a": 3.841, "b": 3.882, "c": 11.678}, "sites": [["Ba", "2q", 0, 0, 0.319], ["Eu", "1a", 0, 0, 0], ["Cu", "1h", 0.5, 0.5, 0.5], ["Cu", "2t", 0.5, 0.5, 0.1484], ["O", "1d", 0.5, 0, 0.5], ["O", "2r", 0, 0.5, 0.1269], ["O", "2s", 0.5, 0, 0.1265], ["O", "2t", 0.5, 0.5, 0.3419]], "relaxed_in": "r²SCAN", "starting_structure": "a calculated one from the Materials Project"}, "values": {"is_altermagnet": false, "largest_spin_moment_within_a_sphere_μB": 6.02}, "ground_state": {"method": "r²SCAN", "program": "dft", "energy_above_hull_meV_per_atom": 1, "magnetic_order": "antiferromagnetic"}, "notes_on_the_results": {"notes": ["In the calculated order, spins are opposed in all of the Eu–Eu pairs at 3.84 Å and in all at 3.88 Å. The real crystal's pattern can be another.", "It isn't an altermagnet, since a translation takes one spin's atoms to the other's, which makes the two spins' bands the same at every k-point. None of the orders that were searched is one.", "The remaining notes are on the crystal's structure and ground state.", "Its Eu has a moment of about 6 μB, which marks it as trivalent, or nearly so. The real trivalent ion has no moment in its ground state, since its orbital moment, which is left out here, cancels its spin. r²SCAN also puts its one empty majority-spin 4f level at or just above the Fermi level, which closes any real gap or makes it far too narrow."]}}